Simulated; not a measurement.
{"formula": "C14H14O3P2S", "space_group": "P-1", "property": "electric field gradients and quadrupole couplings", "method": {"name": "r²SCAN+rVV10", "program": "dft", "known_error": "In our tests on 74 crystals, 83 quadrupole couplings of various elements lay typically 10% from the measured ones, and within 25% four times in five, though small ones can be far off."}, "notes": ["The gradients are for atoms at rest. Vzz is the tensor's principal value of largest size. A coupling is the size of eQVzz/h, for the isotope's tabulated quadrupole moment Q (Stone, IAEA, INDC(NDS)-0833, 2021). A site's number counts its element's sites in the structure's order.", "Our tests had no ²H. Where water or a CH₃, NH₃ or NH₄ group turns, a measured coupling is an average, and can be far smaller.", "The remaining notes are on the crystal's structure and ground state.", "In a crystal of molecules, the gap in r²SCAN+rVV10 was typically 35 to 45% narrower than by G₀W₀ in our tests."], "caution": "The crystal's structure or ground state is in some doubt; see the notes after the results.", "values": {"sites": {"C1": {"Vzz_1e21_V_per_m2": 3.22, "asymmetry": 0.03}, "C2": {"Vzz_1e21_V_per_m2": 3.48, "asymmetry": 0.03}, "C3": {"Vzz_1e21_V_per_m2": 3.38, "asymmetry": 0.21}, "C4": {"Vzz_1e21_V_per_m2": 2.65, "asymmetry": 0.37}, "C5": {"Vzz_1e21_V_per_m2": 3.04, "asymmetry": 0.15}, "C6": {"Vzz_1e21_V_per_m2": 2.28, "asymmetry": 0.39}, "C7": {"Vzz_1e21_V_per_m2": 2.02, "asymmetry": 0.54}, "C8": {"Vzz_1e21_V_per_m2": 3.27, "asymmetry": 0.15}, "C9": {"Vzz_1e21_V_per_m2": 3.46, "asymmetry": 0.07}, "C10": {"Vzz_1e21_V_per_m2": 3.15, "asymmetry": 0.03}, "C11": {"Vzz_1e21_V_per_m2": 1.96, "asymmetry": 0.62}, "C12": {"Vzz_1e21_V_per_m2": 3.26, "asymmetry": 0.14}, "C13": {"Vzz_1e21_V_per_m2": 3.06, "asymmetry": 0.09}, "C14": {"Vzz_1e21_V_per_m2": 3.31, "asymmetry": 0.18}, "H1": {"Vzz_1e21_V_per_m2": 2.78, "asymmetry": 0.05, "isotope": "2H", "quadrupole_coupling_size_MHz": 0.192, "highest_NQR_line_MHz": 0.147}, "H2": {"Vzz_1e21_V_per_m2": 2.73, "asymmetry": 0.08, "isotope": "2H", "quadrupole_coupling_size_MHz": 0.189, "highest_NQR_line_MHz": 0.145}, "H3": {"Vzz_1e21_V_per_m2": 2.77, "asymmetry": 0.06, "isotope": "2H", "quadrupole_coupling_size_MHz": 0.192, "highest_NQR_line_MHz": 0.147}, "H4": {"Vzz_1e21_V_per_m2": 2.53, "asymmetry": 0.03, "isotope": "2H", "quadrupole_coupling_size_MHz": 0.175, "highest_NQR_line_MHz": 0.133}, "H5": {"Vzz_1e21_V_per_m2": 2.73, "asymmetry": 0.04, "isotope": "2H", "quadrupole_coupling_size_MHz": 0.189, "highest_NQR_line_MHz": 0.143}, "H6": {"Vzz_1e21_V_per_m2": 2.89, "asymmetry": 0.06, "isotope": "2H", "quadrupole_coupling_size_MHz": 0.2, "highest_NQR_line_MHz": 0.153}, "H7": {"Vzz_1e21_V_per_m2": 2.85, "asymmetry": 0.05, "isotope": "2H", "quadrupole_coupling_size_MHz": 0.197, "highest_NQR_line_MHz": 0.15}, "H8": {"Vzz_1e21_V_per_m2": 2.81, "asymmetry": 0.06, "isotope": "2H", "quadrupole_coupling_size_MHz": 0.194, "highest_NQR_line_MHz": 0.149}, "H9": {"Vzz_1e21_V_per_m2": 2.61, "asymmetry": 0.05, "isotope": "2H", "quadrupole_coupling_size_MHz": 0.18, "highest_NQR_line_MHz": 0.137}, "H10": {"Vzz_1e21_V_per_m2": 2.64, "asymmetry": 0.05, "isotope": "2H", "quadrupole_coupling_size_MHz": 0.182, "highest_NQR_line_MHz": 0.139}, "H11": {"Vzz_1e21_V_per_m2": 2.85, "asymmetry": 0.06, "isotope": "2H", "quadrupole_coupling_size_MHz": 0.197, "highest_NQR_line_MHz": 0.15}, "H12": {"Vzz_1e21_V_per_m2": 2.83, "asymmetry": 0.06, "isotope": "2H", "quadrupole_coupling_size_MHz": 0.196, "highest_NQR_line_MHz": 0.15}, "H13": {"Vzz_1e21_V_per_m2": 2.89, "asymmetry": 0.05, "isotope": "2H", "quadrupole_coupling_size_MHz": 0.2, "highest_NQR_line_MHz": 0.152}, "H14": {"Vzz_1e21_V_per_m2": 2.7, "asymmetry": 0.07, "isotope": "2H", "quadrupole_coupling_size_MHz": 0.187, "highest_NQR_line_MHz": 0.143}, "P1": {"Vzz_1e21_V_per_m2": 8.89, "asymmetry": 0.16}, "P2": {"Vzz_1e21_V_per_m2": 8.02, "asymmetry": 0.19}, "O1": {"Vzz_1e21_V_per_m2": 7.13, "asymmetry": 0.31, "Vzz_axis": "towards a neighbouring P", "isotope": "17O", "quadrupole_coupling_size_MHz": 4.41, "highest_NQR_line_MHz": 1.3}, "O2": {"Vzz_1e21_V_per_m2": 13.0, "asymmetry": 0.41, "Vzz_axis": "at 21° to its shortest bond (to P)", "isotope": "17O", "quadrupole_coupling_size_MHz": 8.06, "highest_NQR_line_MHz": 2.34}, "O3": {"Vzz_1e21_V_per_m2": 7.3, "asymmetry": 0.46, "Vzz_axis": "towards a neighbouring P", "isotope": "17O", "quadrupole_coupling_size_MHz": 4.52, "highest_NQR_line_MHz": 1.3}, "S": {"Vzz_1e21_V_per_m2": -28.2, "asymmetry": 0.58, "isotope": "33S", "quadrupole_coupling_size_MHz": 47.3, "highest_NQR_line_MHz": 24.9}}}, "structure": {"cell": {"a": 8.971, "b": 9.307, "c": 10.901, "alpha": 113.89, "beta": 93.66, "gamma": 118.33}, "sites": [["C", "2i", -0.0379, 0.2864, 0.2233], ["C", "2i", 0.0963, 0.8876, 0.8919], ["C", "2i", 0.1093, 0.6127, 0.785], ["C", "2i", 0.1603, 0.1203, 0.6839], ["C", "2i", 0.225, 0.9612, 1.0162], ["C", "2i", 0.1792, 0.3651, 0.9421], ["C", "2i", 0.2379, 0.6859, 0.9103], ["C", "2i", 0.2953, 0.8603, 1.0262], ["C", "2i", 0.2997, 0.7678, 0.5387], ["C", "2i", 0.3125, 0.7661, 0.4116], ["C", "2i", 0.4442, 0.2767, 0.57], ["C", "2i", 0.4547, 0.2713, 0.441], ["C", "2i", 0.4159, 0.7493, 0.6122], ["C", "2i", 0.4393, 0.7426, 0.3563], ["H", "2i", -0.042, 0.0333, 0.1165], ["H", "2i", 0.0698, 0.4811, 0.6934], ["H", "2i", 0.0608, 0.3417, 0.3206], ["H", "2i", 0.0755, -0.0193, 0.5903], ["H", "2i", 0.1081, 0.406, 0.0125], ["H", "2i", 0.2716, 0.0979, 0.105], ["H", "2i", 0.1978, 0.7823, 0.5799], ["H", "2i", 0.2231, 0.7832, 0.3558], ["H", "2i", 0.2553, 0.1205, 0.7521], ["H", "2i", 0.2552, 0.3264, -0.0109], ["H", "2i", 0.3625, 0.2853, 0.3849], ["H", "2i", 0.3968, 0.9166, 0.1219], ["H", "2i", 0.4042, 0.7489, 0.7103], ["H", "2i", 0.4491, 0.7398, 0.2568], ["P", "2i", 0.2722, 0.2954, 0.6327], ["P", "2i", 0.3396, 0.5685, 0.9313], ["O", "2i", 0.1514, 0.2964, 0.5346], ["O", "2i", 0.3803, 0.4881, 0.785], ["O", "2i", 0.5054, 0.6965, 0.0534], ["S", "2i", 0.0123, 0.1647, 0.7755]], "relaxed_in": "r²SCAN+rVV10", "starting_structure": "a measured one from the Crystallography Open Database"}, "ground_state": {"method": "r²SCAN+rVV10", "program": "dft", "energy_above_hull_meV_per_atom": 138, "magnetic_order": "none"}, "notes_on_the_results": {"notes": ["By Löwdin's projections, O1's p orbital along the axis of Vzz holds 1.57 electrons, and the two across it 1.75 each on average; O2's p orbital along the axis of Vzz holds 1.46 electrons, and the two across it 1.81 each on average; O3's p orbital along the axis of Vzz holds 1.56 electrons, and the two across it 1.75 each on average. These counts move charge from anions to cations, so they compare only between sites with like neighbours, and to about 0.03 electron. In our tests such counts followed large changes of a gradient, but not always those of about 10%.", "The remaining notes are on the crystal's structure and ground state.", "The crystal's relaxation moved far from the starting structure.", "Its volume ends 6% smaller than in the measured structure from which it began. The calculation leaves out thermal and zero-point expansion."]}, "run_times": {"this_property": ["r²SCAN+rVV10 single point with electric field gradients (68 atoms, 72 k-points): 59 s on 16 vCPUs (Intel Xeon).", "r²SCAN+rVV10 single point (68 atoms, 72 k-points): 77 s on 16 vCPUs (Intel Xeon).", "Together these used 36 vCPU-minutes."]}}